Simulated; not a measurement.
{"formula": "YAgSn2", "space_group": "P4/mmm", "property": "Bader charges", "method": {"name": "r²SCAN, with Bader's analysis of the density", "program": "our DFT code", "known_error": "In our tests on over 100 crystals, our DFT code's and VASP's mean charges of an element differed by 0.01 e in the median, and by about 0.3 e at most, in perchlorates, where our DFT code's match a calculation with all the electrons."}, "notes": ["A Bader charge is not an oxidation state: in a salt it's usually smaller, and in an alloy it also counts how the atoms share the space.", "Our own script averages the atoms' charges, and gives any maximum of the density on a bond between two like atoms of a non-metal or metalloid to those atoms.", "Electrons between the atoms, as in an electride, count as an atom's unless the density has a maximum there.", "The values leave out spin–orbit coupling.", "The remaining notes are on the crystal's structure and ground state.", "r²SCAN puts grey tin, the reference for Sn, about 0.1 eV per atom too far below white tin, the metal (against the real difference in Mehl et al., arXiv:2010.07168). So a metal's formation energy can be about 0.1 eV too high for each Sn atom, as our fit to measured intermetallics also finds, with a wide scatter. That changes its energy above the hull only where elemental Sn is a competing phase."], "structure": {"cell": {"a": 4.629, "c": 4.383}, "sites": [["Y", "1a", 0, 0, 0], ["Ag", "1c", 0.5, 0.5, 0], ["Sn", "2e", 0, 0.5, 0.5]], "relaxed_in": "r²SCAN", "starting_structure": "a calculated one from the Materials Project"}, "values": {"mean_charges_e": {"Y": 1.55, "Ag": -0.44, "Sn": -0.55}, "mean_basin_volumes_Å3": {"Y": 16.3, "Ag": 22.4, "Sn": 27.6}}, "ground_state": {"method": "r²SCAN", "program": "our DFT code", "energy_above_hull_meV_per_atom": 65, "magnetic_order": "none"}, "run_times": {"this_property": ["Our DFT code, r²SCAN single point with Bader charges (4 atoms, 2,200 k-points): 25 s on 4 vCPUs (AMD EPYC)."]}}